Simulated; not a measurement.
{"formula": "KAgF3", "space_group": "Pnma", "property": "electric field gradients and quadrupole couplings", "method": {"name": "r²SCAN", "program": "dft", "known_error": "In our tests on 74 crystals, none a known magnet or with a U, 83 quadrupole couplings lay typically 10% from the measured ones, but small ones can be far off, and in four salts with nearly degenerate d orbitals Fe's Mössbauer splittings were mostly 1.6 to 3 times too large."}, "notes": ["The gradients are for atoms at rest. Vzz is the tensor's principal value of largest size. A coupling is the size of eQVzz/h, for the isotope's tabulated quadrupole moment Q (Stone, IAEA, INDC(NDS)-0833, 2021). A site's number counts its element's sites in the structure's order.", "The gradients are those of the magnetic state, whose order, uneven filling of the orbitals or slight distortion can give a site a gradient or an asymmetry that the structure's symmetry forbids. Where it makes a site's atoms differ, the largest is given. An NQR line leaves out the hyperfine field of that order, which would split it.", "The remaining notes are on the crystal's structure and ground state.", "r²SCAN can choose the wrong magnetic order, or give one to a crystal that really has none."], "caution": "The crystal's structure or ground state is in some doubt; see the notes after the results.", "structure": {"cell": {"a": 6.371, "b": 8.358, "c": 6.039}, "sites": [["K", "4c", 0.0553, 0.25, 0.5113], ["Ag", "4a", 0, 0, 0], ["F", "4c", -0.0166, 0.25, 0.067], ["F", "8d", 0.1869, 0.5347, 0.2785]], "relaxed_in": "r²SCAN", "starting_structure": "a measured one from the Crystallography Open Database"}, "values": {"sites": {"K": {"Vzz_1e21_V_per_m2": 1.15, "asymmetry": 0.42, "Vzz_axis": "at 83° to its shortest bond (to F)", "isotope": "39K", "quadrupole_coupling_size_MHz": 1.68, "highest_NQR_line_MHz": 0.863}, "Ag": {"Vzz_1e21_V_per_m2": -12.6, "asymmetry": 0.04}, "F1": {"Vzz_1e21_V_per_m2": 16.0, "asymmetry": 0.07}, "F2": {"Vzz_1e21_V_per_m2": 12.8, "asymmetry": 0.02}}}, "ground_state": {"method": "r²SCAN", "program": "dft", "energy_above_hull_meV_per_atom": 0, "magnetic_order": "antiferromagnetic"}, "notes_on_the_results": {"notes": ["The remaining notes are on the crystal's structure and ground state.", "The crystal's relaxation moved far from the starting structure.", "Without a U, the gap in r²SCAN of a compound with moments on an open d shell can be several times too narrow."]}, "run_times": {"this_property": ["r²SCAN single point with electric field gradients (20 atoms, 120 k-points, spin-polarised): 30 s on 16 vCPUs (AMD EPYC)."]}}